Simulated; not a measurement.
{"formula": "CaLaMg2Au4", "space_group": "P4/mmm", "property": "optical response and colour of a metal", "method": {"name": "r²SCAN", "program": "dft", "known_error": "In our tests on 21 metals, its reflectance near 633 nm missed the measured one by 4 percentage points in the median, but by 19 to 28 in copper, TiN and AuAl₂, and in an earlier test by 38 in VN."}, "notes": ["The spectrum is that of independent particles, without local fields or spin–orbit coupling. The free electrons' damping isn't calculated, but taken as 0.1 eV. The transitions between bands are smeared by 0.1 eV, and their lifetimes, which would smooth peaks and dips, are left out.", "A reflectance is a flat surface's at normal incidence, and the colour is that of its mirror reflection in daylight. They and ε are means over polarisations. The film is free-standing and has that mean ε, and the sunlight is AM1.5G. The sphere is far smaller than the wavelength, and a value for a range is a mean over photon energy.", "r²SCAN puts the filled d bands of Au too high, so any transitions from them begin too low, in a true metal by some tenths of an eV. r²SCAN misplaces the f levels of La, so the transitions from or to them are unreliable.", "The lowest plasmon is taken as the first energy at which ε₁ rises through zero with an ε₂ under 2, or under 5 if that zero is sharp. The strongest peak of energy loss can lie far higher. Over 8 eV ε₁ often grazes zero, so the plasmon can be many eV wide, and another zero could have counted. Its energy hasn't been tested against measurement."], "values": {"unscreened_plasma_energy_of_free_electrons_eV": 5.58, "least_unscreened_plasma_energy_over_polarisations_eV": 5.52, "polarisation_of_plasmon_and_onset": "none, as they are those of the mean ε", "lowest_plasmon_eV": 11.37, "interband_onset_eV": null, "reflectance_percent": {"450 nm": 51, "550 nm": 59, "633 nm": 72, "650 nm": 74}, "permittivity_at_633_nm": {"ε1": -9.5, "ε2": 6.8}, "interband_ε2": {"0.5 eV": 76, "0.75 eV": 46, "1 eV": 32, "1.25 eV": 14, "1.5 eV": 9.0, "2 eV": 6.4, "3 eV": 5.2, "5 eV": 5.9}, "plasmonic_quality_−ε1/ε2_at_633_nm": 1.4, "colour_CIELAB": {"L*": 83, "a*": 3, "b*": 9, "C*": 10}, "sunlight_absorbed_by_an_opaque_piece_percent": 27, "daylight_through_a_10_nm_film_percent": 46, "width_of_hyperbolic_range_eV": 0.0, "absorption_of_a_small_sphere_in_water_um2_per_um3": {"400 to 700 nm": 37, "700 to 1350 nm": 3.1}, "mean_interband_ε2_from_800_to_2500_nm": 32}, "structure": {"cell": {"a": 5.001, "c": 7.009}, "sites": [["Ca", "1a", 0, 0, 0], ["La", "1d", 0.5, 0.5, 0.5], ["Mg", "1b", 0, 0, 0.5], ["Mg", "1c", 0.5, 0.5, 0], ["Au", "4i", 0, 0.5, 0.2368]], "relaxed_in": "r²SCAN", "starting_structure": "a calculated one from the Open Quantum Materials Database"}, "ground_state": {"method": "r²SCAN", "program": "dft", "energy_above_hull_meV_per_atom": 67, "magnetic_order": "none"}, "notes_on_the_results": {"notes": ["The free electrons' plasma energy is 5.58 eV (5.5 across c and 5.7 along c). The mean ε₁ first rises through zero at 3.62 eV, but with an ε₂ of 5.0 that is too damped to count as a plasmon. With such a loss a zero counts only if its width is under a fifth of its energy, and this one's width is 2.31 eV. The lowest zero that is sharp, or has little loss, is the plasmon at 11.37 eV.", "Up to 8 eV, the mean ε₂ of the transitions between bands has a local peak of 5.9 at 4.9 eV. It is already over 1 at 0.3 eV, the lowest energy that is looked at, so no onset is given. A clear window, in which it stays under 1 just above the plasmon, is looked for only where the plasmon lies under 5 eV.", "Between 0.5 and 5 eV, a small sphere of it in water absorbs with its most prominent peak at 3.40 eV, where its cross-section for each volume is 59 μm² per μm³ and ε is −1.2 + 4.7i for the polarisation that absorbs most. The sphere's plasmon needs ε₁ near −3.5 and a small ε₂.", "From 3.79 eV to 4.41 eV, ε₁ is negative for one polarisation and positive for another, and that is the widest of several such stretches. But to count as hyperbolic it has to be larger in size than ε₂ in both, and no such range is 0.05 eV wide. Within that stretch it comes nearest at 4.26 eV, where ε is 0.43 + 4.9i across c and −0.45 + 5.4i along c."]}, "run_times": {"this_property": ["r²SCAN single point with independent-particle optics (8 atoms, 360 k-points, 180-point k-mesh for the optics, 128 bands, k·p interpolation between the k-points): 50 s on 4 vCPUs (AMD EPYC)."]}}